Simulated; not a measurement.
{"formula": "In3GaAs4", "space_group": "P-43m", "property": "point defect", "of": {"defect": "Sn on In's site"}, "method": {"name": "DD-RSH-CAM supercell at one k-point, with the atoms held where r²SCAN+rVV10 left them after a search in PBEsol, and corrected for its size", "program": "VASP 6.6.1, with our DFT code for the band gap and the permittivities, and pydefect 0.10.1 for the correction", "known_error": "Seventeen donors' levels were 0.19 eV from measured ones on average, but the six deeper than 0.1 eV were 0.4 off and the worst 1.7."}, "notes": ["Those differ slightly, which adds to the error of any difference between the runs, and can by itself fail a check.", "A shallow level's depth isn't the hybrid's own, since the model takes its mass and permittivity from the study in r²SCAN."], "caution": "Some of these results are doubtful; see the notes after them.", "structure": {"cell": {"a": 5.973}, "sites": [["In", "3c", 0, 0.5, 0.5], ["Ga", "1a", 0, 0, 0], ["As", "4e", 0.2395, 0.2395, 0.2395]], "relaxed_in": "r²SCAN+rVV10", "starting_structure": "an ordered model of a disordered alloy, made by putting other elements into a structure from the Materials Project or the Crystallography Open Database and relaxing it with the learned potential PET-OMat"}, "values": {"host_band_gap_eV": 0.66, "stable_charges": [1, 0], "transition_levels": [{"charges": "+1/0", "above_valence_band_eV": 0.66, "below_conduction_band_eV": 0.0, "kind": "shallow donor"}]}, "ground_state": {"method": "r²SCAN+rVV10", "program": "our DFT code", "energy_above_hull_meV_per_atom": 15, "magnetic_order": "none"}, "notes_on_the_results": {"notes": ["Charges from +1 to −1 were calculated, in a supercell of 48 atoms whose images lie 10.3 Å apart. There, at one mean-value k-point, away from Γ, VASP relaxed eight defect structures with PBEsol, and then, with r²SCAN+rVV10, the best at each charge that the defect held. A relaxation stops, often at its first step in the second functional, once it is predicted to gain under 4 meV more in the first or 8 meV in the second, and that gain is counted. One that runs out of steps may have up to 50 meV left. The size correction (after Kumagai and Oba) uses a static permittivity of 14.5, from our DFT code's perturbation theory with r²SCAN. That functional gives this crystal a direct gap of only 0.28 eV, so the permittivity is a rough one, from a coarse k-mesh that avoids the points of high symmetry.", "VASP then ran DD-RSH-CAM on two of the defect's structures and on the perfect cell, with the atoms held. Those are the states that were stable in r²SCAN or might become so, and the hybrid hasn't tested any other charge. The valence-band top is the perfect cell's highest level, moved by r²SCAN's step from its k-point to the true top, and the gap of 0.7 eV is DD-RSH-CAM's by our DFT code. DD-RSH-CAM's share of exact exchange falls from 100% at short range to 8% at long range, which is the inverse of the crystal's electronic permittivity, and is half way between at 0.4 Å.", "As the Fermi level rises through the gap, the defect's charge goes from +1 to 0. (+1/0) is shallow: no deeper state of its electron was found, and a hydrogen-like model with a calculated band mass of 0.052 free-electron masses binds it by under 0.01 eV. No negative state was found to be stable in the gap.", "Counting from the valence-band top, the study from r²SCAN+rVV10's energies, in HSE06's gap of 0.6 eV, has (+1/0) shallow, under 0.01 eV from the conduction-band bottom by a hydrogen-like model.", "At a charge of +1, it has 4 As at 2.62 Å, where In had 4 As at 2.62 Å.", "A DX centre isn't ruled out, since the search has missed that deep state of charge −1 in other such donors. With so narrow a gap in r²SCAN the bands are far from parabolic, so the band mass is rough, and so is a shallow level's depth. Only the nearest neighbours are listed, so longer bonds may be left out.", "The remaining notes are on the crystal's structure and ground state.", "In r²SCAN+rVV10, a gap as narrow as this crystal's is often half the real one, or less."]}, "run_times": {"this_property": ["Our DFT code, r²SCAN DFPT permittivity and Born charges with their ground state (8 atoms, 256 k-points, 256-point k-mesh for the density and further k-points of its own for the field's response): 31 s on 16 vCPUs (AMD EPYC).", "Our DFT code, RPA@r²SCAN dielectric matrix at one q-point with its ground state (8 atoms, 4 k-points, 889 empty bands, 150 eV screening cutoff): 10 s on 16 vCPUs (AMD EPYC).", "Our DFT code, DD-RSH-CAM single point (8 atoms, 5×5×5 k-mesh): 32 s on 16 vCPUs (AMD EPYC).", "Our DFT code, DD-RSH-CAM's screened stand-in single point with band energies, 2 runs (8 atoms, 5×5×5 k-mesh): 38 s (bands at 1 k-point) and 62 s (bands at 3 k-points) on 16 vCPUs (AMD EPYC).", "Our DFT code, r²SCAN single point, 2 runs (8 atoms): 9 s (54 k-points) and 15 s (256 k-points) on 4 vCPUs (Intel Xeon).", "Our DFT code, r²SCAN single point with band energies, 4 runs (8 atoms): from 9 s (5×5×5 k-mesh, bands at 4 k-points) to 16 s (108 k-points, bands at 51 k-points) on 4 vCPUs, summing to 47 s.", "Our DFT code, HSE06 single point with band energies, 2 runs (8 atoms, 5×5×5 k-mesh): 37 s (bands at 1 k-point) and 44 s (bands at 3 k-points) on 16 vCPUs (AMD EPYC).", "Our DFT code, r²SCAN DFPT permittivity and Born charges with their ground state (8 atoms, 54 k-points): 3.3 min on 4 vCPUs (Intel Xeon).", "Our DFT code, r²SCAN DFPT Γ-point phonons with their ground state (8 atoms, 54 k-points): 17 min on 4 vCPUs (Intel Xeon).", "pydefect, finite-size charge corrections, 8 runs: 2 to 4 s each on 4 vCPUs (Intel Xeon), summing to 18 s.", "Its runs, timed or not, include those on the perfect crystal, and the semilocal search for the defect's structures."]}}